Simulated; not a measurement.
{"formula": "Sb(TeO3)Cl", "space_group": "Pnma", "property": "band gap under pressure", "method": {"name": "r²SCAN+rVV10, from cells of slightly less and more volume with the shape and atoms relaxed, at 0 K", "program": "dft", "known_error": "In our tests of r²SCAN on nine mostly stiff crystals without moments, the gap's dE/d ln V was on average 1.0 eV from the measured one and its dE/dP 7 meV per GPa, though a soft crystal's error per GPa can be many times that."}, "notes": ["Its molecules, chains or layers are only weakly bound to one another, so the modulus, and any slope per GPa, is rough.", "The slopes leave out spin–orbit coupling, which can change them.", "The remaining notes are on the crystal's structure and ground state.", "The gap in r²SCAN+rVV10 is typically 20 to 30% too narrow, by our tests."], "caution": "Some of these results are doubtful; see the notes after them.", "values": {"gap_slope_with_pressure_meV_per_GPa": 20.1, "gap_slope_with_log_volume_eV": -0.69, "least_direct_gap_slope_with_log_volume_eV": 0.54, "hydrostatic_bulk_modulus_GPa": 34.3}, "structure": {"cell": {"a": 11.17, "b": 5.409, "c": 7.197}, "sites": [["Sb", "4c", 0.2487, 0.25, 0.0773], ["Te", "4c", 0.4297, 0.25, 0.6761], ["Cl", "4c", 0.0787, 0.25, 0.4003], ["O", "4c", 0.2798, 0.25, 0.8003], ["O", "8d", 0.1249, 0.5027, 0.0075]], "relaxed_in": "r²SCAN+rVV10", "starting_structure": "a calculated one from the Materials Project"}, "ground_state": {"method": "r²SCAN+rVV10", "program": "dft", "energy_above_hull_meV_per_atom": 0, "band_gap_eV": 3.74, "band_gap_with_spin_orbit_eV": 3.68, "magnetic_order": "none"}, "notes_on_the_results": {"notes": ["With 2% less and more volume (steps of 0.02 in ln V), and the shape and atoms relaxed, the pressure changes by +0.73 and −0.64 GPa, which is a bulk modulus of 34.3 GPa. Each 1% of volume changes a by 0.48%, b by 0.19% and c by 0.33%.", "The r²SCAN+rVV10 gap changes by +13 meV when squeezed and by −14 meV when stretched, so dE/d ln V is −0.69 eV and dE/dP is 20.1 meV per GPa.", "The least direct gap changes by −12 meV when squeezed and by +9 meV when stretched, so its dE/d ln V is 0.54 eV and its dE/dP is −15.7 meV per GPa.", "A slope of under 1 eV in the volume is within the method's error, so even its sign is unsure."]}, "run_times": {"this_property": ["r²SCAN+rVV10 relaxation in a fixed cell, 6 runs (24 atoms, 96 k-points): from 14 s (1 step) to 36 s (6 steps) on 16 vCPUs, summing to 2.5 min.", "r²SCAN+rVV10 single point with band energies, 3 runs (24 atoms, 24 k-points): from 7 s to 10 s (both of those: bands at 30 k-points) on 16 vCPUs, summing to 27 s.", "Together these used 48 vCPU-minutes."]}}